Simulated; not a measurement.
{"formula": "BaLaNi4Si2", "space_group": "P-6m2", "property": "Bader charges", "method": {"name": "r²SCAN, with Bader's analysis of the density", "program": "our DFT code", "known_error": "In our tests on over 100 crystals, our DFT code's and VASP's mean charges of an element differed by 0.01 e in the median, and by about 0.3 e at most, in perchlorates, where our DFT code's match a calculation with all the electrons."}, "notes": ["A Bader charge is not an oxidation state: in a salt it's usually smaller, and in an alloy it also counts how the atoms share the space.", "Our own script averages the atoms' charges, and gives any maximum of the density on a bond between two like atoms of a non-metal or metalloid to those atoms.", "Electrons between the atoms, as in an electride, count as an atom's unless the density has a maximum there."], "structure": {"cell": {"a": 4.027, "c": 10.591}, "sites": [["Ba", "1a", 0, 0, 0], ["La", "1d", "1/3", "2/3", 0.5], ["Ni", "2g", 0, 0, 0.3011], ["Ni", "2h", "1/3", "2/3", 0.2288], ["Si", "2i", "2/3", "1/3", 0.2643]], "relaxed_in": "r²SCAN", "starting_structure": "a calculated one from the Open Quantum Materials Database"}, "values": {"mean_charges_e": {"Ba": 1.15, "La": 1.46, "Ni": -0.55, "Si": -0.2}, "mean_basin_volumes_Å3": {"Ba": 27.7, "La": 22.6, "Ni": 15.6, "Si": 18.1}}, "ground_state": {"method": "r²SCAN", "program": "our DFT code", "energy_above_hull_meV_per_atom": 29, "magnetic_order": "none"}, "run_times": {"this_property": ["Our DFT code, r²SCAN single point with Bader charges (8 atoms, 720 k-points): 41 s on 4 vCPUs (AMD EPYC)."]}}